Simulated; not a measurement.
{"material": "Ti₂Pd on SiGe(001)", "family": "metallic compounds on silicon and germanium", "design": {"semiconductor": "SiGe", "face": "(001)", "contact": "Ti2Pd"}, "name": "Ti₂Pd on SiGe(001)", "semiconductor": "SiGe", "semiconductor_face": "(001)", "contact": "Ti2Pd", "contact_structure": "relaxed from COD 1522585", "contact_space_group": "I4/mmm", "spin": "none, so any magnetic order is left out", "terminating_element": null, "segregated_element": null, "method": "Periodic cells of alternating semiconductor and contact, each with two interfaces and its own orientation of the contact, which takes the strain. The learned potential PET-MAD chose each cell's endings and arrangement. Our DFT code then relaxed all but the semiconductor's middle in r²SCAN (PAW, 480 eV). A barrier joins r²SCAN's Fermi level to the bulk's HSE06 band edges through the electrostatic potential in that middle, with spin–orbit coupling in the valence edge. It and the interface energy are means of the cell's two interfaces. The interface energy is against the bulk semiconductor and the strained contact, whose strain energy is the learned potential's, at the chemical potentials given, and against the pure element for any added atoms. A relaxation has settled once its forces are under 0.12 eV/Å and the next step promises under 0.03 eV, or once they are under 0.35 eV/Å and two steps have gained under 0.03 eV.", "check_against_measurements": {"summary": "This method failed its comparison with measurements on such contacts. Against published barriers of 12 compound contacts on Si and Ge, half of them sputtered nitrides and most with one reading, it was 0.30 eV off (root mean square). The difference between two contacts was 0.36 eV off, which is worse than the 0.26 eV of predicting none, and had the right sign in only 7 of 18 pairs that differ by 0.2 eV or more. Three of the nitrides, including the worst miss, had an amorphous layer at the interface, which the calculation lacks, but it fails without them too. SiGe and interface energies are unchecked. So these values are this method's, and aren't known to be a real contact's.", "properties": {}}, "notes": ["every interface is clean and at 0 K; the search lets the outer 3 to 4 Å of each crystal mix, which for a reactive metal can take up most or all of the contact, as that may be only 11 Å thick", "the search is short and can miss the lowest arrangement, and the barriers have no image lowering or band bending", "the k-mesh is shifted to leave out the zone's centre, so states at a band's very edge aren't sampled; a negative barrier means that the Fermi level lies in the band, and its size is rough", "VASP supplied the band edges' small steps from the k-mesh to the true extrema, and the spin–orbit shift", "SiGe is an ordered crystal, which stands for the alloy with equal parts"], "caution": "Some of these results are doubtful; see the notes after them.", "electron_barrier_eV": 0.49, "hole_barrier_eV": 0.55, "hse06_band_gap_eV": 1.03, "interface_energy_J_per_m2": 0.03, "values_are": "means over the cells", "cells_without_a_result": 0, "barrier_standard_error_eV": 0.11, "barrier_standard_error_is": "from the difference between a cell's two interfaces", "chemical_potentials_against_the_elements_eV": {"Si": 0.01, "Ge": 0.01, "Ti": -0.35, "Pd": -0.71}, "cells": [{"contact_face": "(101)", "contact_strains_percent": [2.1, -6.7], "area_angstrom2": 46.1, "formula": "Ge28Pd13Si30Ti24", "electron_barrier_eV": 0.62, "hole_barrier_eV": 0.42, "interface_energy_J_per_m2": -0.07, "rough_electron_barriers_at_the_semiconductors_upper_and_lower_faces_from_the_field_in_its_middle_eV": [0.78, 0.45], "k_mesh": [6, 4, 1], "largest_force_eV_per_angstrom": 0.087, "relaxation_settled": true, "thickest_mixed_layer_angstrom": 4.4, "contact_atoms": 37, "contact_atoms_over_3.6_angstrom_from_the_semiconductors": 11, "structure_from_the_learned_potential": {"lattice_angstrom": [[3.921, 3.921, 0.0], [-7.841, 3.921, 0.0], [-1.166, 1.775, 38.32]], "species": ["Ti", "Ti", "Ti", "Ti", "Ti", "Ti", "Pd", "Pd", "Pd", "Si", "Ti", "Ti", "Si", "Si", "Pd", "Ti", "Ge", "Ge", "Ge", "Si", "Si", "Si", "Ge", "Ge", "Ge", "Si", "Si", "Si", "Ge", "Ge", "Ge", "Si", "Si", "Si", "Ge", "Ge", "Ge", "Si", "Si", "Si", "Ge", "Ge", "Ge", "Si", "Si", "Si", "Ge", "Ge", "Ge", "Si", "Si", "Si", "Ge", "Ge", "Ge", "Si", "Si", "Si", "Ge", "Ge", "Ge", "Si", "Si", "Ge", "Ge", "Ti", "Ti", "Pd", "Ti", "Si", "Ge", "Ti", "Pd", "Si", "Ge", "Si", "Pd", "Ti", "Ti", "Si", "Ti", "Ti", "Ti", "Pd", "Pd", "Pd", "Ti", "Ti", "Ti", "Ti", "Ti", "Ti", "Pd", "Pd", "Pd"], "cartesian_positions_angstrom": [[-2.906, 5.056, -16.25], [-1.515, 2.312, -16.052], [3.606, 3.598, -16.033], [-4.112, 2.666, -15.337], [-5.63, 5.214, -15.364], [1.104, 3.926, -15.026], [-1.344, 4.282, -14.224], [-2.481, 6.906, -13.999], [-0.208, 1.412, -13.807], [-3.72, 4.704, -13.81], [-2.683, 2.043, -13.01], [2.556, 2.716, -12.934], [0.04, 3.596, -12.316], [-7.185, 4.017, -11.841], [-4.718, 3.92, -11.86], [-2.082, 5.347, -11.816], [-3.832, 1.973, -10.521], [0.078, 1.986, -10.433], [-4.115, 5.892, -10.404], [-1.96, 5.826, -9.117], [-1.932, 1.958, -9.072], [1.922, 2.049, -8.912], [-5.877, 3.895, -7.686], [-1.968, 3.908, -7.656], [1.965, 3.994, -7.57], [-3.93, 3.913, -6.263], [0.03, 0.002, -6.239], [-0.021, 3.93, -6.234], [-3.921, 5.881, -4.852], [0.0, 1.96, -4.852], [-3.921, 1.96, -4.852], [-1.96, 1.96, -3.465], [-1.96, 5.881, -3.465], [1.96, 1.96, -3.465], [-1.96, 3.921, -2.079], [-5.881, 3.921, -2.079], [1.96, 3.921, -2.079], [0.0, 0.0, -0.693], [0.0, 3.921, -0.693], [-3.921, 3.921, -0.693], [0.0, 1.96, 0.693], [-3.921, 1.96, 0.693], [-3.921, 5.881, 0.693], [-1.96, 5.881, 2.079], [1.96, 1.96, 2.079], [-1.96, 1.96, 2.079], [-5.881, 3.921, 3.465], [1.96, 3.921, 3.465], [-1.96, 3.921, 3.465], [0.0, 3.921, 4.852], [-3.921, 3.921, 4.852], [0.0, 0.0, 4.852], [-3.944, 1.945, 6.266], [-3.933, 5.884, 6.203], [0.026, 1.968, 6.262], [-2.038, 5.809, 7.629], [-1.953, 1.941, 7.638], [2.017, 2.022, 7.657], [-5.829, 3.898, 8.892], [-2.019, 3.855, 9.085], [2.034, 3.972, 9.114], [-0.035, 4.314, 10.371], [-4.095, 3.202, 10.401], [0.224, 0.586, 10.531], [-2.606, 6.336, 11.552], [-2.218, 3.771, 12.018], [0.585, 2.767, 12.541], [-5.147, 4.39, 12.593], [-0.318, 5.616, 12.556], [-4.695, 6.805, 12.581], [-1.662, 1.287, 12.624], [-2.83, 5.839, 14.224], [0.234, 0.573, 14.28], [-1.088, 3.768, 14.344], [-3.821, 3.363, 14.534], [-5.481, 5.94, 14.697], [1.282, 4.682, 14.906], [0.286, 2.426, 16.108], [-0.964, 5.47, 16.203], [-6.473, 3.616, 16.381], [-2.263, 2.866, 16.796], [-3.896, 5.177, 16.78], [2.802, 3.956, 16.902], [0.475, 4.366, 18.089], [-4.659, 3.092, 18.308], [-6.057, 5.618, 18.217], [-0.752, 1.958, 18.967], [-2.041, 4.579, 18.993], [-3.323, 7.127, 18.965], [2.055, 3.575, 20.066], [-3.15, 2.256, 20.209], [-4.437, 4.882, 20.217], [-0.438, 3.806, 20.952], [-1.713, 6.384, 21.092], [0.854, 1.202, 20.914]]}, "structure_relaxed_in_r2scan": {"lattice_angstrom": [[3.921, 3.921, 0.0], [-7.841, 3.921, 0.0], [-1.13, 1.801, 38.291]], "species": ["Ti", "Ti", "Ti", "Ti", "Ti", "Ti", "Pd", "Pd", "Pd", "Si", "Ti", "Ti", "Si", "Si", "Pd", "Ti", "Ge", "Ge", "Ge", "Si", "Si", "Si", "Ge", "Ge", "Ge", "Si", "Si", "Si", "Ge", "Ge", "Ge", "Si", "Si", "Si", "Ge", "Ge", "Ge", "Si", "Si", "Si", "Ge", "Ge", "Ge", "Si", "Si", "Si", "Ge", "Ge", "Ge", "Si", "Si", "Si", "Ge", "Ge", "Ge", "Si", "Si", "Si", "Ge", "Ge", "Ge", "Si", "Si", "Ge", "Ge", "Ti", "Ti", "Pd", "Ti", "Si", "Ge", "Ti", "Pd", "Si", "Ge", "Si", "Pd", "Ti", "Ti", "Si", "Ti", "Ti", "Ti", "Pd", "Pd", "Pd", "Ti", "Ti", "Ti", "Ti", "Ti", "Ti", "Pd", "Pd", "Pd"], "cartesian_positions_angstrom": [[-2.92, 5.018, -16.251], [-1.562, 2.293, -16.058], [3.595, 3.592, -16.026], [-4.17, 2.648, -15.286], [-5.631, 5.199, -15.302], [1.088, 3.914, -15.036], [-1.35, 4.242, -14.213], [-2.512, 6.905, -13.995], [-0.251, 1.393, -13.774], [-3.705, 4.716, -13.787], [-2.697, 2.049, -13.025], [2.551, 2.703, -12.933], [0.054, 3.592, -12.312], [-7.182, 3.987, -11.825], [-4.715, 3.918, -11.841], [-2.058, 5.34, -11.803], [-3.823, 2.003, -10.506], [0.088, 1.963, -10.444], [-4.104, 5.881, -10.397], [-1.951, 5.847, -9.088], [-1.919, 1.96, -9.059], [1.926, 2.05, -8.901], [-5.875, 3.905, -7.672], [-1.958, 3.92, -7.656], [1.971, 3.991, -7.564], [-3.92, 3.912, -6.258], [0.029, 0.004, -6.232], [-0.015, 3.93, -6.231], [-3.921, 5.881, -4.852], [0.0, 1.96, -4.852], [-3.921, 1.96, -4.852], [-1.96, 1.96, -3.465], [-1.96, 5.881, -3.465], [1.96, 1.96, -3.465], [-1.96, 3.921, -2.079], [-5.881, 3.921, -2.079], [1.96, 3.921, -2.079], [0.0, 0.0, -0.693], [0.0, 3.921, -0.693], [-3.921, 3.921, -0.693], [0.0, 1.96, 0.693], [-3.921, 1.96, 0.693], [-3.921, 5.881, 0.693], [-1.96, 5.881, 2.079], [1.96, 1.96, 2.079], [-1.96, 1.96, 2.079], [-5.881, 3.921, 3.465], [1.96, 3.921, 3.465], [-1.96, 3.921, 3.465], [0.0, 3.921, 4.852], [-3.921, 3.921, 4.852], [0.0, 0.0, 4.852], [-3.933, 1.941, 6.258], [-3.93, 5.887, 6.181], [0.029, 1.966, 6.258], [-2.038, 5.814, 7.597], [-1.945, 1.931, 7.632], [2.034, 2.002, 7.633], [-5.807, 3.88, 8.876], [-2.032, 3.866, 9.069], [2.05, 3.952, 9.102], [-0.035, 4.382, 10.348], [-4.076, 3.083, 10.361], [0.234, 0.625, 10.466], [-2.672, 6.394, 11.619], [-2.231, 3.802, 11.991], [0.549, 2.791, 12.568], [-5.096, 4.386, 12.667], [-0.338, 5.642, 12.567], [-4.744, 6.831, 12.633], [-1.679, 1.31, 12.586], [-2.85, 5.832, 14.265], [0.253, 0.586, 14.289], [-1.096, 3.793, 14.352], [-3.812, 3.341, 14.59], [-5.494, 5.976, 14.73], [1.287, 4.727, 14.9], [0.273, 2.434, 16.118], [-0.979, 5.459, 16.242], [-6.48, 3.626, 16.419], [-2.276, 2.873, 16.852], [-3.887, 5.193, 16.822], [2.769, 3.957, 16.922], [0.417, 4.299, 18.113], [-4.697, 3.072, 18.331], [-6.1, 5.588, 18.219], [-0.756, 1.934, 18.999], [-2.063, 4.586, 19.026], [-3.354, 7.102, 18.99], [2.049, 3.572, 20.083], [-3.142, 2.245, 20.2], [-4.445, 4.877, 20.184], [-0.414, 3.808, 20.949], [-1.662, 6.414, 21.107], [0.875, 1.2, 20.914]]}}, {"contact_face": "(001)", "contact_strains_percent": [-5.8, -5.8], "area_angstrom2": 76.9, "formula": "Ge40Pd28Si44Ti56", "electron_barrier_eV": 0.36, "hole_barrier_eV": 0.67, "interface_energy_J_per_m2": -0.09, "rough_electron_barriers_at_the_semiconductors_upper_and_lower_faces_from_the_field_in_its_middle_eV": [0.09, 0.64], "depth_of_the_deepest_atom_whose_bonding_differs_from_the_bulks_angstrom": 5.6, "k_mesh": [4, 4, 1], "largest_force_eV_per_angstrom": 0.064, "relaxation_settled": true, "thickest_mixed_layer_angstrom": 2.9, "contact_atoms": 84, "contact_atoms_over_3.6_angstrom_from_the_semiconductors": 47, "structure_from_the_learned_potential": {"lattice_angstrom": [[3.921, 7.841, 0.0], [-7.841, 3.921, 0.0], [-4.023, -2.623, 39.243]], "species": ["Pd", "Pd", "Pd", "Pd", "Pd", "Pd", "Pd", "Pd", "Pd", "Si", "Si", "Si", "Si", "Ti", "Ti", "Ti", "Ti", "Ti", "Ti", "Ti", "Pd", "Si", "Ge", "Ti", "Ge", "Ge", "Ti", "Ge", "Ge", "Si", "Si", "Si", "Si", "Si", "Ge", "Ge", "Ge", "Ge", "Ge", "Si", "Si", "Si", "Si", "Si", "Ge", "Ge", "Ge", "Ge", "Ge", "Si", "Si", "Si", "Si", "Si", "Ge", "Ge", "Ge", "Ge", "Ge", "Si", "Si", "Si", "Si", "Si", "Ge", "Ge", "Ge", "Ge", "Ge", "Si", "Si", "Si", "Si", "Si", "Ge", "Ge", "Ge", "Ge", "Ge", "Si", "Si", "Si", "Si", "Si", "Ge", "Ge", "Ge", "Ge", "Ge", "Si", "Si", "Si", "Si", "Si", "Ti", "Ti", "Ge", "Ge", "Ge", "Ge", "Si", "Si", "Ge", "Si", "Si", "Ti", "Ti", "Ti", "Ti", "Ti", "Ti", "Ti", "Ti", "Ti", "Pd", "Pd", "Pd", "Pd", "Pd", "Pd", "Pd", "Pd", "Pd", "Ti", "Ti", "Ti", "Ti", "Ti", "Ti", "Ti", "Ti", "Ti", "Ti", "Ti", "Ti", "Ti", "Ti", "Ti", "Ti", "Ti", "Ti", "Pd", "Pd", "Pd", "Pd", "Pd", "Pd", "Pd", "Pd", "Pd", "Ti", "Ti", "Ti", "Ti", "Ti", "Ti", "Ti", "Ti", "Ti", "Ti", "Ti", "Ti", "Ti", "Ti", "Ti", "Ti", "Ti", "Ti"], "cartesian_positions_angstrom": [[-5.884, 7.01, -15.095], [-7.163, 4.381, -15.082], [-4.625, 3.045, -14.9], [-0.706, 4.361, -14.813], [-3.19, 5.695, -14.795], [0.703, 7.028, -14.51], [-2.089, 1.94, -14.506], [-4.565, 9.608, -14.495], [-2.06, 8.212, -14.306], [-5.272, 5.094, -13.666], [2.852, 7.93, -13.479], [1.29, 4.712, -13.362], [-0.187, 9.072, -13.196], [0.243, 2.39, -12.965], [-2.6, 10.533, -12.814], [-1.053, 5.984, -12.744], [-3.058, 3.881, -12.721], [-4.173, 7.468, -12.728], [1.935, 6.454, -11.71], [-2.298, 1.422, -11.392], [-5.488, 5.162, -11.265], [-1.056, 3.68, -11.198], [-0.013, 0.364, -11.158], [-1.503, 8.142, -11.02], [-4.556, 2.705, -10.953], [-3.095, 5.895, -10.897], [1.46, 3.984, -10.78], [-3.866, 9.177, -10.705], [-0.093, 6.098, -10.173], [-1.138, 2.071, -9.137], [-6.537, 5.799, -9.094], [-2.123, 9.764, -9.04], [2.125, 5.937, -9.042], [-1.991, 5.92, -8.797], [-5.908, 7.794, -7.722], [2.038, 7.963, -7.695], [-5.959, 3.928, -7.654], [-1.911, 3.85, -7.615], [-1.961, 7.906, -7.517], [0.073, 7.855, -6.255], [-3.931, 3.903, -6.299], [-3.979, 7.844, -6.25], [-0.014, -0.016, -6.207], [0.021, 3.944, -6.232], [-3.921, 1.96, -4.852], [-3.921, 5.881, -4.852], [-3.921, 9.802, -4.852], [0.0, 1.96, -4.852], [0.0, 5.881, -4.852], [1.96, 5.881, -3.465], [-1.96, 1.96, -3.465], [-1.96, 5.881, -3.465], [-1.96, 9.802, -3.465], [-5.881, 5.881, -3.465], [1.96, 7.841, -2.079], [-1.96, 3.921, -2.079], [-1.96, 7.841, -2.079], [-5.881, 3.921, -2.079], [1.96, 3.921, -2.079], [-3.921, 7.841, -0.693], [0.0, 0.0, -0.693], [0.0, 3.921, -0.693], [0.0, 7.841, -0.693], [-3.921, 3.921, -0.693], [-3.921, 9.802, 0.693], [0.0, 1.96, 0.693], [0.0, 5.881, 0.693], [-3.921, 1.96, 0.693], [-3.921, 5.881, 0.693], [-1.96, 5.881, 2.079], [-1.96, 9.802, 2.079], [-5.881, 5.881, 2.079], [1.96, 5.881, 2.079], [-1.96, 1.96, 2.079], [-1.96, 7.841, 3.465], [-5.881, 3.921, 3.465], [1.96, 3.921, 3.465], [1.96, 7.841, 3.465], [-1.96, 3.921, 3.465], [0.0, 3.921, 4.852], [0.0, 7.841, 4.852], [-3.921, 3.921, 4.852], [-3.921, 7.841, 4.852], [0.0, 0.0, 4.852], [-0.012, 5.821, 6.294], [-3.912, 2.007, 6.242], [-3.954, 5.882, 6.232], [-3.859, 9.79, 6.26], [0.002, 1.944, 6.23], [-1.899, 10.559, 7.603], [-5.886, 5.192, 7.521], [-2.082, 5.718, 7.71], [-1.969, 1.974, 7.727], [2.059, 5.544, 7.894], [3.377, 7.737, 8.084], [0.41, 7.435, 8.381], [-3.211, 4.482, 9.655], [-0.764, 9.68, 9.711], [-4.78, 8.056, 9.648], [-0.883, 3.115, 9.694], [-1.985, 6.887, 9.774], [-5.876, 5.743, 9.784], [-3.148, 10.756, 9.997], [0.275, 5.498, 9.895], [1.887, 8.531, 10.067], [-5.186, 3.846, 11.555], [-3.979, 6.342, 11.507], [-0.166, 7.642, 11.41], [0.018, 1.14, 11.409], [-1.475, 5.053, 11.698], [1.152, 3.684, 11.493], [-2.737, 2.56, 11.625], [-2.751, 8.798, 11.556], [2.419, 6.252, 11.259], [-5.986, 5.695, 13.433], [-0.764, 9.609, 13.385], [-3.381, 4.405, 13.546], [-2.064, 7.011, 13.483], [-3.39, 10.9, 13.241], [-0.732, 3.055, 13.444], [-4.708, 8.312, 13.38], [1.878, 8.264, 13.162], [0.572, 5.698, 13.372], [-1.376, 5.039, 15.21], [1.205, 3.745, 15.193], [-4.044, 6.377, 15.228], [-2.705, 2.36, 15.167], [-0.132, 1.062, 15.15], [-5.384, 3.701, 15.191], [-0.055, 7.663, 15.131], [2.518, 6.377, 15.125], [-2.741, 8.993, 15.159], [-3.366, 4.36, 17.045], [-0.756, 3.05, 17.068], [-6.024, 5.685, 17.071], [-0.759, 9.572, 17.083], [1.85, 8.267, 17.132], [-3.415, 10.899, 17.126], [-2.029, 7.036, 17.068], [0.579, 5.731, 17.1], [-4.688, 8.361, 17.098], [-5.33, 3.724, 18.832], [-2.716, 2.416, 18.89], [-0.118, 1.116, 18.93], [-2.721, 8.96, 18.961], [-0.09, 7.648, 19.026], [2.497, 6.348, 19.065], [-4.027, 6.344, 18.792], [-1.403, 5.033, 18.846], [1.194, 3.739, 18.888], [-3.39, 4.394, 20.677], [-0.769, 3.083, 20.714], [-5.955, 5.68, 20.684], [-0.751, 9.66, 20.746], [1.862, 8.352, 20.836], [-3.321, 10.951, 20.749], [-2.11, 6.951, 20.674], [0.52, 5.642, 20.82], [-4.69, 8.231, 20.759], [-5.302, 3.802, 22.715], [-2.733, 2.526, 22.685], [-0.01, 1.172, 22.694], [-2.704, 8.929, 22.604], [-0.221, 7.657, 22.592], [2.578, 6.322, 22.564], [-4.019, 6.276, 22.707], [-1.489, 5.026, 22.647], [1.178, 3.593, 22.678]]}, "structure_relaxed_in_r2scan": {"lattice_angstrom": [[3.921, 7.841, 0.0], [-7.841, 3.921, 0.0], [-4.006, -2.649, 39.321]], "species": ["Pd", "Pd", "Pd", "Pd", "Pd", "Pd", "Pd", "Pd", "Pd", "Si", "Si", "Si", "Si", "Ti", "Ti", "Ti", "Ti", "Ti", "Ti", "Ti", "Pd", "Si", "Ge", "Ti", "Ge", "Ge", "Ti", "Ge", "Ge", "Si", "Si", "Si", "Si", "Si", "Ge", "Ge", "Ge", "Ge", "Ge", "Si", "Si", "Si", "Si", "Si", "Ge", "Ge", "Ge", "Ge", "Ge", "Si", "Si", "Si", "Si", "Si", "Ge", "Ge", "Ge", "Ge", "Ge", "Si", "Si", "Si", "Si", "Si", "Ge", "Ge", "Ge", "Ge", "Ge", "Si", "Si", "Si", "Si", "Si", "Ge", "Ge", "Ge", "Ge", "Ge", "Si", "Si", "Si", "Si", "Si", "Ge", "Ge", "Ge", "Ge", "Ge", "Si", "Si", "Si", "Si", "Si", "Ti", "Ti", "Ge", "Ge", "Ge", "Ge", "Si", "Si", "Ge", "Si", "Si", "Ti", "Ti", "Ti", "Ti", "Ti", "Ti", "Ti", "Ti", "Ti", "Pd", "Pd", "Pd", "Pd", "Pd", "Pd", "Pd", "Pd", "Pd", "Ti", "Ti", "Ti", "Ti", "Ti", "Ti", "Ti", "Ti", "Ti", "Ti", "Ti", "Ti", "Ti", "Ti", "Ti", "Ti", "Ti", "Ti", "Pd", "Pd", "Pd", "Pd", "Pd", "Pd", "Pd", "Pd", "Pd", "Ti", "Ti", "Ti", "Ti", "Ti", "Ti", "Ti", "Ti", "Ti", "Ti", "Ti", "Ti", "Ti", "Ti", "Ti", "Ti", "Ti", "Ti"], "cartesian_positions_angstrom": [[-5.903, 7.003, -15.085], [-7.155, 4.366, -15.074], [-4.661, 3.068, -14.884], [-0.731, 4.368, -14.808], [-3.224, 5.684, -14.772], [0.673, 7.028, -14.546], [-2.183, 1.949, -14.444], [-4.603, 9.623, -14.493], [-2.111, 8.196, -14.308], [-5.311, 5.103, -13.617], [2.856, 7.962, -13.469], [1.255, 4.699, -13.338], [-0.314, 9.119, -13.14], [0.228, 2.389, -12.932], [-2.68, 10.564, -12.728], [-1.058, 5.987, -12.711], [-3.096, 3.932, -12.669], [-4.236, 7.457, -12.654], [1.931, 6.439, -11.747], [-2.362, 1.419, -11.396], [-5.54, 5.129, -11.2], [-1.057, 3.648, -11.185], [-0.09, 0.416, -11.134], [-1.484, 8.136, -10.889], [-4.565, 2.703, -10.908], [-3.158, 5.906, -10.847], [1.485, 3.962, -10.736], [-3.883, 9.16, -10.68], [-0.084, 6.031, -10.193], [-1.199, 2.043, -9.109], [-6.592, 5.819, -9.066], [-2.18, 9.772, -8.998], [2.141, 5.969, -9.023], [-1.987, 5.902, -8.792], [-5.911, 7.827, -7.712], [2.03, 7.972, -7.668], [-5.962, 3.957, -7.647], [-1.924, 3.829, -7.598], [-1.958, 7.899, -7.517], [0.064, 7.851, -6.245], [-3.937, 3.903, -6.281], [-3.972, 7.841, -6.247], [-0.017, -0.019, -6.195], [0.017, 3.947, -6.227], [-3.921, 1.96, -4.852], [-3.921, 5.881, -4.852], [-3.921, 9.802, -4.852], [0.0, 1.96, -4.852], [0.0, 5.881, -4.852], [1.96, 5.881, -3.465], [-1.96, 1.96, -3.465], [-1.96, 5.881, -3.465], [-1.96, 9.802, -3.465], [-5.881, 5.881, -3.465], [1.96, 7.841, -2.079], [-1.96, 3.921, -2.079], [-1.96, 7.841, -2.079], [-5.881, 3.921, -2.079], [1.96, 3.921, -2.079], [-3.921, 7.841, -0.693], [0.0, 0.0, -0.693], [0.0, 3.921, -0.693], [0.0, 7.841, -0.693], [-3.921, 3.921, -0.693], [-3.921, 9.802, 0.693], [0.0, 1.96, 0.693], [0.0, 5.881, 0.693], [-3.921, 1.96, 0.693], [-3.921, 5.881, 0.693], [-1.96, 5.881, 2.079], [-1.96, 9.802, 2.079], [-5.881, 5.881, 2.079], [1.96, 5.881, 2.079], [-1.96, 1.96, 2.079], [-1.96, 7.841, 3.465], [-5.881, 3.921, 3.465], [1.96, 3.921, 3.465], [1.96, 7.841, 3.465], [-1.96, 3.921, 3.465], [0.0, 3.921, 4.852], [0.0, 7.841, 4.852], [-3.921, 3.921, 4.852], [-3.921, 7.841, 4.852], [0.0, 0.0, 4.852], [-0.063, 5.794, 6.317], [-3.919, 2.045, 6.253], [-3.958, 5.882, 6.255], [-3.837, 9.75, 6.239], [0.01, 1.983, 6.231], [-1.899, 10.561, 7.634], [-5.863, 5.195, 7.572], [-2.126, 5.715, 7.792], [-1.953, 2.075, 7.773], [1.944, 5.679, 7.81], [3.396, 7.781, 7.719], [0.454, 7.728, 8.173], [-3.274, 4.514, 9.714], [-0.917, 9.616, 9.684], [-4.835, 8.302, 9.717], [-0.76, 3.108, 9.706], [-2.028, 7.008, 9.787], [-5.98, 5.721, 9.841], [-3.479, 10.827, 9.928], [0.606, 5.732, 9.948], [2.049, 8.104, 10.03], [-5.31, 3.751, 11.519], [-4.021, 6.364, 11.49], [-0.115, 7.682, 11.421], [-0.077, 1.151, 11.559], [-1.402, 5.046, 11.575], [1.159, 3.678, 11.536], [-2.757, 2.425, 11.396], [-2.761, 8.864, 11.552], [2.486, 6.189, 11.79], [-5.988, 5.662, 13.476], [-0.744, 9.61, 13.381], [-3.389, 4.361, 13.438], [-2.07, 6.972, 13.463], [-3.344, 10.905, 13.427], [-0.795, 3.045, 13.415], [-4.675, 8.218, 13.517], [1.815, 8.328, 13.372], [0.504, 5.655, 13.466], [-1.423, 5.0, 15.257], [1.171, 3.7, 15.23], [-4.022, 6.301, 15.262], [-2.729, 2.386, 15.255], [-0.134, 1.086, 15.222], [-5.335, 3.689, 15.26], [-0.102, 7.643, 15.189], [2.498, 6.342, 15.183], [-2.704, 8.942, 15.204], [-3.369, 4.346, 17.148], [-0.761, 3.04, 17.14], [-6.017, 5.666, 17.125], [-0.771, 9.546, 17.138], [1.838, 8.238, 17.135], [-3.416, 10.869, 17.127], [-2.042, 6.997, 17.116], [0.562, 5.693, 17.119], [-4.691, 8.319, 17.1], [-5.348, 3.695, 18.898], [-2.729, 2.382, 18.952], [-0.127, 1.083, 18.994], [-2.735, 8.936, 19.048], [-0.096, 7.619, 19.118], [2.49, 6.319, 19.121], [-4.038, 6.328, 18.866], [-1.404, 5.011, 18.95], [1.196, 3.717, 18.972], [-3.398, 4.363, 20.805], [-0.782, 3.054, 20.805], [-5.962, 5.653, 20.8], [-0.753, 9.633, 20.839], [1.856, 8.321, 20.919], [-3.334, 10.918, 20.824], [-2.118, 6.935, 20.772], [0.522, 5.625, 20.899], [-4.697, 8.218, 20.843], [-5.319, 3.761, 22.78], [-2.729, 2.488, 22.776], [-0.024, 1.139, 22.753], [-2.722, 8.899, 22.683], [-0.216, 7.63, 22.68], [2.566, 6.301, 22.635], [-4.038, 6.269, 22.778], [-1.488, 5.012, 22.732], [1.163, 3.582, 22.748]]}}, {"contact_face": "(001)", "contact_strains_percent": [-0.1, -0.1], "area_angstrom2": 76.9, "formula": "Ge39Pd24Si41Ti56", "electron_barrier_eV": 0.47, "hole_barrier_eV": 0.56, "interface_energy_J_per_m2": 0.25, "rough_electron_barriers_at_the_semiconductors_upper_and_lower_faces_from_the_field_in_its_middle_eV": [0.39, 0.56], "depth_of_the_deepest_atom_whose_bonding_differs_from_the_bulks_angstrom": 5.6, "k_mesh": [4, 4, 1], "largest_force_eV_per_angstrom": 0.084, "relaxation_settled": true, "thickest_mixed_layer_angstrom": 3.1, "contact_atoms": 80, "contact_atoms_over_3.6_angstrom_from_the_semiconductors": 47, "structure_from_the_learned_potential": {"lattice_angstrom": [[3.921, 7.841, 0.0], [-7.841, 3.921, 0.0], [3.314, 2.003, 37.906]], "species": ["Ti", "Ti", "Ti", "Ti", "Ti", "Ti", "Ti", "Ti", "Pd", "Pd", "Pd", "Pd", "Pd", "Pd", "Pd", "Pd", "Si", "Ti", "Ti", "Ti", "Ti", "Ti", "Ti", "Ti", "Si", "Ge", "Ge", "Ti", "Ge", "Ge", "Si", "Ge", "Ti", "Si", "Si", "Si", "Si", "Si", "Ge", "Ge", "Ge", "Ge", "Ge", "Si", "Si", "Si", "Si", "Si", "Ge", "Ge", "Ge", "Ge", "Ge", "Si", "Si", "Si", "Si", "Si", "Ge", "Ge", "Ge", "Ge", "Ge", "Si", "Si", "Si", "Si", "Si", "Ge", "Ge", "Ge", "Ge", "Ge", "Si", "Si", "Si", "Si", "Si", "Ge", "Ge", "Ge", "Ge", "Ge", "Si", "Si", "Si", "Si", "Si", "Ge", "Ge", "Ge", "Ge", "Ge", "Si", "Si", "Si", "Ti", "Si", "Si", "Ge", "Ge", "Ge", "Ge", "Si", "Ti", "Ti", "Ti", "Ti", "Ti", "Ti", "Si", "Si", "Ti", "Ti", "Ti", "Ti", "Ti", "Ti", "Ti", "Ti", "Pd", "Pd", "Pd", "Pd", "Pd", "Pd", "Pd", "Pd", "Ti", "Ti", "Ti", "Ti", "Ti", "Ti", "Ti", "Ti", "Ti", "Ti", "Ti", "Ti", "Ti", "Ti", "Ti", "Ti", "Pd", "Pd", "Pd", "Pd", "Pd", "Pd", "Pd", "Pd", "Ti", "Ti", "Ti", "Ti", "Ti", "Ti", "Ti", "Ti"], "cartesian_positions_angstrom": [[0.847, 5.39, -15.872], [-1.109, 1.503, -15.875], [-0.295, 8.441, -15.892], [-2.088, 4.425, -15.852], [-4.074, 10.356, -15.864], [-5.088, 3.484, -15.856], [-3.061, 7.425, -15.837], [-5.972, 6.373, -15.758], [1.515, 7.506, -14.376], [-3.138, 2.523, -14.312], [-1.142, 6.345, -14.313], [-0.118, 3.435, -14.259], [-3.949, 5.39, -14.205], [-4.888, 8.172, -14.058], [-2.216, 9.514, -14.064], [-6.743, 4.515, -13.984], [-4.424, 10.51, -13.17], [-1.157, 1.436, -12.804], [0.889, 5.389, -12.745], [-0.222, 8.406, -12.599], [-2.904, 7.149, -12.399], [-4.671, 3.608, -12.312], [-1.739, 4.28, -12.157], [-5.951, 6.462, -11.954], [-4.763, 8.72, -11.469], [-7.157, 4.072, -11.302], [-2.152, 9.4, -11.155], [1.977, 7.28, -10.98], [-3.006, 2.071, -10.888], [-0.584, 6.509, -10.923], [-0.424, 2.506, -10.632], [-3.803, 5.422, -10.622], [0.926, 4.564, -10.099], [-5.861, 5.932, -9.325], [-1.974, 5.79, -9.091], [2.883, 5.887, -8.95], [-1.823, 1.958, -8.848], [-2.584, 9.734, -8.818], [-5.93, 3.992, -7.752], [-5.835, 7.813, -7.678], [2.028, 7.772, -7.617], [-1.991, 7.756, -7.631], [-1.944, 3.936, -7.548], [0.005, 7.818, -6.282], [-3.976, 3.939, -6.28], [-3.918, 7.807, -6.224], [0.046, 0.032, -6.228], [0.05, 3.932, -6.235], [-3.921, 1.96, -4.852], [-3.921, 5.881, -4.852], [-3.921, 9.802, -4.852], [0.0, 1.96, -4.852], [0.0, 5.881, -4.852], [1.96, 5.881, -3.465], [-1.96, 1.96, -3.465], [-1.96, 5.881, -3.465], [-1.96, 9.802, -3.465], [-5.881, 5.881, -3.465], [1.96, 7.841, -2.079], [-1.96, 3.921, -2.079], [-1.96, 7.841, -2.079], [-5.881, 3.921, -2.079], [1.96, 3.921, -2.079], [-3.921, 7.841, -0.693], [0.0, 0.0, -0.693], [0.0, 3.921, -0.693], [0.0, 7.841, -0.693], [-3.921, 3.921, -0.693], [-3.921, 9.802, 0.693], [0.0, 1.96, 0.693], [0.0, 5.881, 0.693], [-3.921, 1.96, 0.693], [-3.921, 5.881, 0.693], [-1.96, 5.881, 2.079], [-1.96, 9.802, 2.079], [-5.881, 5.881, 2.079], [1.96, 5.881, 2.079], [-1.96, 1.96, 2.079], [-1.96, 7.841, 3.465], [-5.881, 3.921, 3.465], [1.96, 3.921, 3.465], [1.96, 7.841, 3.465], [-1.96, 3.921, 3.465], [0.0, 3.921, 4.852], [0.0, 7.841, 4.852], [-3.921, 3.921, 4.852], [-3.921, 7.841, 4.852], [0.0, 0.0, 4.852], [-0.083, 5.817, 6.36], [-3.895, 1.96, 6.176], [-3.736, 5.878, 6.245], [-4.041, 9.84, 6.258], [-0.107, 1.934, 6.197], [-5.862, 5.9, 7.363], [-1.999, 9.788, 7.528], [-2.036, 1.654, 7.696], [-0.217, 7.738, 7.953], [2.134, 6.433, 8.046], [-2.182, 5.769, 8.251], [-5.094, 3.986, 8.499], [-5.701, 7.71, 8.823], [-2.794, 7.955, 9.13], [-0.694, 2.868, 9.357], [-3.65, 11.3, 9.412], [0.18, 5.313, 9.713], [1.941, 8.356, 10.06], [-2.956, 3.886, 10.08], [-6.468, 5.493, 10.268], [-1.606, 10.055, 10.292], [-4.636, 9.307, 10.429], [-0.525, 7.598, 10.637], [-3.859, 6.315, 10.939], [-0.829, 2.659, 11.916], [-3.707, 11.352, 12.0], [-5.89, 7.54, 12.001], [-1.619, 5.525, 12.001], [-2.653, 8.28, 12.07], [1.222, 6.483, 12.148], [0.323, 9.482, 12.147], [-4.755, 4.35, 12.233], [-1.794, 10.219, 13.696], [-0.736, 7.429, 13.822], [2.235, 8.493, 13.704], [-4.65, 9.323, 13.647], [-3.752, 6.42, 13.697], [-2.631, 3.613, 13.747], [0.175, 4.534, 13.833], [-6.738, 5.574, 13.616], [0.241, 9.424, 15.338], [1.247, 6.465, 15.343], [-3.695, 11.35, 15.289], [-2.744, 8.371, 15.362], [-1.762, 5.508, 15.38], [-0.764, 2.549, 15.369], [-5.675, 7.425, 15.335], [-4.724, 4.478, 15.319], [-1.752, 10.372, 17.032], [-0.732, 7.449, 17.055], [2.2, 8.417, 17.062], [-4.671, 9.389, 17.058], [-3.734, 6.442, 17.075], [-2.746, 3.538, 17.066], [0.226, 4.51, 17.066], [-6.663, 5.465, 17.059], [-3.689, 11.34, 18.717], [-2.691, 8.417, 18.664], [0.217, 9.397, 18.677], [1.232, 6.45, 18.704], [-5.692, 7.429, 18.703], [-4.76, 4.494, 18.708], [-1.719, 5.516, 18.674], [-0.773, 2.549, 18.694], [-1.731, 10.35, 20.342], [-0.743, 7.442, 20.328], [2.176, 8.406, 20.314], [-4.64, 9.362, 20.334], [-3.699, 6.468, 20.291], [-2.76, 3.548, 20.256], [0.21, 4.509, 20.32], [-6.681, 5.483, 20.36]]}, "structure_relaxed_in_r2scan": {"lattice_angstrom": [[3.921, 7.841, 0.0], [-7.841, 3.921, 0.0], [3.298, 1.997, 37.874]], "species": ["Ti", "Ti", "Ti", "Ti", "Ti", "Ti", "Ti", "Ti", "Pd", "Pd", "Pd", "Pd", "Pd", "Pd", "Pd", "Pd", "Si", "Ti", "Ti", "Ti", "Ti", "Ti", "Ti", "Ti", "Si", "Ge", "Ge", "Ti", "Ge", "Ge", "Si", "Ge", "Ti", "Si", "Si", "Si", "Si", "Si", "Ge", "Ge", "Ge", "Ge", "Ge", "Si", "Si", "Si", "Si", "Si", "Ge", "Ge", "Ge", "Ge", "Ge", "Si", "Si", "Si", "Si", "Si", "Ge", "Ge", "Ge", "Ge", "Ge", "Si", "Si", "Si", "Si", "Si", "Ge", "Ge", "Ge", "Ge", "Ge", "Si", "Si", "Si", "Si", "Si", "Ge", "Ge", "Ge", "Ge", "Ge", "Si", "Si", "Si", "Si", "Si", "Ge", "Ge", "Ge", "Ge", "Ge", "Si", "Si", "Si", "Ti", "Si", "Si", "Ge", "Ge", "Ge", "Ge", "Si", "Ti", "Ti", "Ti", "Ti", "Ti", "Ti", "Si", "Si", "Ti", "Ti", "Ti", "Ti", "Ti", "Ti", "Ti", "Ti", "Pd", "Pd", "Pd", "Pd", "Pd", "Pd", "Pd", "Pd", "Ti", "Ti", "Ti", "Ti", "Ti", "Ti", "Ti", "Ti", "Ti", "Ti", "Ti", "Ti", "Ti", "Ti", "Ti", "Ti", "Pd", "Pd", "Pd", "Pd", "Pd", "Pd", "Pd", "Pd", "Ti", "Ti", "Ti", "Ti", "Ti", "Ti", "Ti", "Ti"], "cartesian_positions_angstrom": [[0.852, 5.404, -15.861], [-1.115, 1.498, -15.883], [-0.221, 8.406, -15.931], [-2.111, 4.436, -15.88], [-4.068, 10.336, -15.842], [-5.035, 3.464, -15.852], [-3.075, 7.364, -15.863], [-6.016, 6.383, -15.667], [1.499, 7.53, -14.287], [-3.127, 2.52, -14.266], [-1.162, 6.406, -14.294], [-0.259, 3.517, -14.324], [-3.928, 5.356, -14.198], [-4.806, 8.156, -14.04], [-2.115, 9.326, -14.246], [-6.682, 4.357, -13.997], [-4.43, 10.488, -13.194], [-1.06, 1.458, -12.831], [0.905, 5.342, -12.77], [-0.234, 8.411, -12.57], [-2.872, 7.063, -12.32], [-4.71, 3.604, -12.247], [-1.771, 4.269, -12.178], [-5.915, 6.383, -11.933], [-4.75, 8.677, -11.487], [-7.181, 4.057, -11.281], [-2.215, 9.401, -11.152], [1.975, 7.289, -11.0], [-2.938, 2.104, -10.936], [-0.58, 6.442, -10.934], [-0.397, 2.552, -10.637], [-3.838, 5.402, -10.52], [0.959, 4.584, -10.081], [-5.899, 5.945, -9.283], [-1.982, 5.836, -9.054], [2.875, 5.923, -8.94], [-1.796, 1.99, -8.854], [-2.603, 9.751, -8.804], [-5.937, 4.005, -7.741], [-5.838, 7.836, -7.658], [2.037, 7.8, -7.616], [-1.985, 7.782, -7.61], [-1.94, 3.955, -7.544], [0.014, 7.817, -6.275], [-3.97, 3.939, -6.272], [-3.914, 7.811, -6.214], [0.044, 0.03, -6.215], [0.041, 3.933, -6.223], [-3.921, 1.96, -4.852], [-3.921, 5.881, -4.852], [-3.921, 9.802, -4.852], [0.0, 1.96, -4.852], [0.0, 5.881, -4.852], [1.96, 5.881, -3.465], [-1.96, 1.96, -3.465], [-1.96, 5.881, -3.465], [-1.96, 9.802, -3.465], [-5.881, 5.881, -3.465], [1.96, 7.841, -2.079], [-1.96, 3.921, -2.079], [-1.96, 7.841, -2.079], [-5.881, 3.921, -2.079], [1.96, 3.921, -2.079], [-3.921, 7.841, -0.693], [0.0, 0.0, -0.693], [0.0, 3.921, -0.693], [0.0, 7.841, -0.693], [-3.921, 3.921, -0.693], [-3.921, 9.802, 0.693], [0.0, 1.96, 0.693], [0.0, 5.881, 0.693], [-3.921, 1.96, 0.693], [-3.921, 5.881, 0.693], [-1.96, 5.881, 2.079], [-1.96, 9.802, 2.079], [-5.881, 5.881, 2.079], [1.96, 5.881, 2.079], [-1.96, 1.96, 2.079], [-1.96, 7.841, 3.465], [-5.881, 3.921, 3.465], [1.96, 3.921, 3.465], [1.96, 7.841, 3.465], [-1.96, 3.921, 3.465], [0.0, 3.921, 4.852], [0.0, 7.841, 4.852], [-3.921, 3.921, 4.852], [-3.921, 7.841, 4.852], [0.0, 0.0, 4.852], [-0.095, 5.835, 6.378], [-3.842, 1.968, 6.186], [-3.74, 5.898, 6.245], [-4.043, 9.858, 6.263], [-0.084, 1.93, 6.194], [-5.867, 5.872, 7.386], [-1.991, 9.869, 7.507], [-1.921, 1.529, 7.72], [-0.289, 7.843, 7.934], [2.182, 6.747, 7.982], [-2.333, 5.814, 8.331], [-4.95, 3.998, 8.502], [-5.898, 7.612, 8.921], [-2.882, 8.047, 9.076], [-0.578, 2.996, 9.554], [-3.673, 11.36, 9.366], [0.23, 5.555, 9.376], [1.92, 8.429, 10.157], [-2.937, 3.881, 10.079], [-6.416, 5.408, 10.355], [-1.644, 10.065, 10.256], [-4.743, 9.357, 10.323], [-0.589, 7.631, 10.576], [-3.807, 6.302, 10.841], [-0.829, 2.496, 12.027], [-3.731, 11.315, 11.972], [-5.848, 7.479, 11.967], [-1.616, 5.484, 11.922], [-2.713, 8.301, 12.017], [1.153, 6.448, 12.062], [0.254, 9.446, 12.168], [-4.685, 4.358, 12.194], [-1.858, 10.287, 13.655], [-0.81, 7.393, 13.754], [2.227, 8.373, 13.665], [-4.711, 9.342, 13.606], [-3.724, 6.433, 13.686], [-2.629, 3.566, 13.696], [0.189, 4.476, 13.751], [-6.675, 5.448, 13.636], [0.211, 9.383, 15.312], [1.188, 6.44, 15.323], [-3.716, 11.332, 15.313], [-2.758, 8.394, 15.332], [-1.763, 5.465, 15.339], [-0.774, 2.501, 15.338], [-5.682, 7.408, 15.298], [-4.702, 4.457, 15.312], [-1.758, 10.357, 17.028], [-0.774, 7.421, 17.033], [2.166, 8.39, 17.036], [-4.71, 9.378, 17.031], [-3.73, 6.431, 17.028], [-2.741, 3.494, 17.035], [0.212, 4.477, 17.033], [-6.655, 5.457, 17.025], [-3.695, 11.333, 18.678], [-2.744, 8.401, 18.621], [0.199, 9.378, 18.665], [1.188, 6.448, 18.676], [-5.655, 7.406, 18.678], [-4.713, 4.485, 18.665], [-1.768, 5.464, 18.655], [-0.781, 2.516, 18.668], [-1.757, 10.329, 20.334], [-0.808, 7.432, 20.312], [2.166, 8.386, 20.272], [-4.656, 9.363, 20.313], [-3.69, 6.462, 20.317], [-2.764, 3.517, 20.27], [0.209, 4.496, 20.262], [-6.655, 5.459, 20.305]]}}], "notes_on_the_results": {"notes": ["the chemical potentials given are in the middle of the range that the two crystals allow; the search could add or remove atoms at those, as if from a reservoir, and the interface energy includes what that gained; had the two crystals been their only source, with pure elements left over, the same cells would give about 0.2 J/m², or less if those elements reacted in turn", "at electron barriers under 0.13 eV the Fermi level is inside r²SCAN's own conduction band, whose electrons may hold the barrier up", "in all of its cells the two crystals have mixed, so the interface isn't abrupt: the barrier there is that of the mixed layer found, and not of the contact's own crystal and face, and the interface energy includes the heat of that reaction, as far as this thin cell and short search let it go"]}, "run_times": ["structure search with the learned potential PET-MAD, 3 runs (95 to 168 atoms): 442 to 1,341 s each on 16 vCPUs (AMD EPYC).", "r²SCAN relaxation in our DFT code, 3 runs (95 to 168 atoms): 115 to 1,632 s each on 16 vCPUs (Intel Xeon).", "r²SCAN single point in our DFT code (95 atoms): 444 s on 16 vCPUs (AMD EPYC).", "r²SCAN single point in our DFT code, 2 runs (160 to 168 atoms): 132 to 160 s each on 60 vCPUs (AMD EPYC)."]}